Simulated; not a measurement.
{"formula": "AgMoO2(PO4)", "space_group": "P2_1/c", "property": "point defect", "of": {"defect": "interstitial Ag"}, "method": {"name": "HSE06 supercell at one k-point, with the atoms held where r²SCAN left them after a search in PBEsol, and corrected for its size", "program": "VASP 6.6.1, with our DFT code for the band gap and the permittivities, and pydefect 0.10.1 for the correction"}, "notes": ["Charges from +3 to −1 were calculated, in a supercell of 144 atoms whose images lie 12.7 Å apart. There, at one mean-value k-point, away from Γ, VASP relaxed twelve defect structures with PBEsol, and then, with r²SCAN, the best at each charge that the defect held. A relaxation stops, often at its first step in the second functional, once it is predicted to gain under 4 meV more in the first or 8 meV in the second, and that gain is counted. One that runs out of steps may have up to 50 meV left. The size correction (after Kumagai and Oba) uses a static permittivity of 12.9 to 18.3 by axis.", "Where Ag has a partly filled d or f shell, its levels are less sure, since its structures and spins come from semilocal functionals, and a hybrid too can misplace such a shell.", "Each charge's spin was chosen at a k-point that splits degenerate levels, and in PBEsol unless another came close there, so a higher one may be the true one. Only its likeliest places were calculated, so a lower one may have been missed. Only the nearest neighbours are listed, so longer bonds may be left out.", "In such a compound of Mo, HSE06's gap may be too wide as well as too narrow, and the levels' depths err with it.", "The remaining notes are on the crystal's structure and ground state.", "r²SCAN puts Cu's and Ag's filled d levels too high, so such a compound's gap is typically 0.8 to 1.5 eV too narrow, and can close."], "caution": "Some of these results are doubtful; see the notes after them.", "values": {"host_band_gap_eV": 3.35, "stable_charges": [1, 0], "further_charges_may_be_stable": true, "transition_levels": [{"charges": "+1/0", "above_valence_band_eV": 2.71, "below_conduction_band_eV": 0.65}]}, "structure": {"cell": {"a": 6.346, "b": 11.924, "c": 13.408, "beta": 115.66}, "sites": [["Ag", "4e", 0.0829, 0.213, 0.1255], ["Ag", "4e", 0.3725, 0.7019, 0.8587], ["Mo", "4e", 0.1438, 0.1014, 0.8851], ["Mo", "4e", 0.3759, 0.6019, 0.1311], ["P", "4e", 0.1897, 0.1129, 0.4356], ["P", "4e", 0.3663, 0.5414, 0.6233], ["O", "4e", 0.0373, 0.1644, 0.7556], ["O", "4e", 0.0626, 0.5683, 0.1208], ["O", "4e", 0.1072, 0.9613, 0.8581], ["O", "4e", 0.1492, 0.6164, 0.5959], ["O", "4e", 0.1957, 0.2374, 0.4656], ["O", "4e", 0.2741, 0.6752, 0.0078], ["O", "4e", 0.2918, 0.0704, 0.0624], ["O", "4e", 0.2955, 0.096, 0.3526], ["O", "4e", 0.3342, 0.0509, 0.5429], ["O", "4e", 0.444, 0.7037, 0.2316], ["O", "4e", 0.4765, 0.1083, 0.9174], ["O", "4e", 0.4961, 0.5248, 0.7476]], "relaxed_in": "r²SCAN", "starting_structure": "a calculated one from the Materials Project"}, "ground_state": {"method": "r²SCAN", "program": "our DFT code", "energy_above_hull_meV_per_atom": 0, "magnetic_order": "none"}, "notes_on_the_results": {"notes": ["VASP then ran HSE06 on three of the defect's structures and on the perfect cell, with the atoms held. Those are the states that were stable in r²SCAN or might become so, with any other spin that lay lowest in PBEsol but that neither of the two could hold, and the hybrid hasn't tested any other charge. The valence-band top is the perfect cell's highest level, moved by r²SCAN's step from its k-point to the true top, and the gap of 3.4 eV is HSE06's by our DFT code.", "As the Fermi level rises through the gap, the defect's charge goes from +1 to 0. (+1/0) lies 2.71 eV above the valence-band top and 0.65 eV below the conduction-band bottom. No negative state was found to be stable in the gap (but no starting structure put a second electron into the first one's distortion).", "Counting from the valence-band top, the study from r²SCAN's energies, in the same gap, has (+1/0) at 2.53 eV. That study's energy at a charge of 0 isn't plain r²SCAN's, whose self-interaction tends to spread a carrier. The trapped electron's energy is taken from its orbital, as calculated in the same structure without that carrier.", "At a charge of +1, it has 5 O at 2.28 to 2.57 Å and 1 Ag at 2.75 Å, and 2 Ag atoms have moved 1.1 to 1.3 Å off their sites. At a charge of 0, with one unpaired electron and 84% of the atoms' spin on one Mo, it has 5 O at 2.31 to 2.58 Å and 1 Ag at 2.76 Å, and 2 Ag atoms have moved 1.1 to 1.4 Å off their sites.", "At a charge of 0, HSE06 leaves a force of 1.1 eV/Å, net of any in the perfect cell, on an atom, so that state might gain up to some tenths of an eV by relaxing. With self-interaction taken out, the study in r²SCAN traps an electron 0.83 eV from the conduction-band bottom, at a charge of 0. Methods can differ by half an eV or more on such a carrier, even on one structure."], "on_the_method": {"known_error": "This sort of defect wasn't checked systematically, but donors' levels deeper than 0.1 eV were 0.3 eV from measured ones on average, and anion vacancies' 0.5 eV."}}, "run_times": {"this_property": ["Our DFT code, r²SCAN single point (72 atoms, 12 k-points): 20 s on 16 vCPUs (Intel Xeon).", "Our DFT code, HSE06 single point with band energies (72 atoms, 6 k-points, bands at 1 k-point): 4.4 min on 32 vCPUs (Intel Xeon).", "Our DFT code, r²SCAN single point with band energies (72 atoms, 24 k-points, bands at 4 k-points): 16 s on 16 vCPUs (AMD EPYC).", "Our DFT code, r²SCAN DFPT Γ-point phonons, permittivity and Born charges with their ground state (72 atoms, 20 k-points, further k-points of its own for the field's response): 19 min on 16 vCPUs (Intel Xeon).", "pydefect, finite-size charge corrections, 24 runs: 2 to 3 s each on 4 vCPUs, summing to 53 s.", "Its runs, timed or not, include those on the perfect crystal, and the semilocal search for the defect's structures."]}}